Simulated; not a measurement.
{"formula": "Ba2CuTeO6", "space_group": "P-1", "property": "each d shell's own U and V, and the gap and moments with them", "method": {"name": "linear response for U and V in r²SCAN, starting from the crystal as relaxed in r²SCAN", "program": "dft", "settings": {"element": "Cu"}, "run_in": "r²SCAN+U+V", "as_run": ["The DFT code calculated U and V by linear response in r²SCAN, from small finite shifts of the levels, in the ground state's magnetic order and with no atom moved, and repeated that until they were self-consistent."], "by_quantity": ["band gap, spin moment of Cu: r²SCAN with its own U and V"], "in_general": "U, the repulsion within a d shell, and V, that with the ligands' p shells, come from their occupations' response to shifted levels, self-consistently in r²SCAN, on the ground state's structure and magnetic order. A U belongs to its functional and orbitals, here the 2+ ions'. Gaps missed measured ones by 0.4 eV on average in chlorides, bromides and chalcogenides, and 1 in oxides. MnF₂'s is over 3 eV too narrow. The DFT code calculates the states, their responses and each U and V. Our own scripts take means, gaps and orbitals' shares from its outputs, and the middle of any V that it gives only as a range.", "caveats": ["U and V are calculated, but the orbitals on which they act were chosen here partly for giving gaps nearer to some measured ones, perhaps including this crystal's."]}, "notes": ["The DFT code calculated U and V by linear response in r²SCAN, from small finite shifts of the levels, in the ground state's magnetic order and with no atom moved, and repeated that until they were self-consistent."], "values": {"mean_U_by_linear_response_in_r²SCAN_in_eV": 7.3, "mean_V_to_the_ligands_by_linear_response_in_r²SCAN_in_eV": 1.03, "band_gap_by_r²SCAN+U+V_in_eV": 3.19, "band_gap_by_r²SCAN+U_with_its_own_U_and_no_V_in_eV": 3.14, "largest_moment_of_an_atom_by_r²SCAN+U+V_in_μB": 0.75}, "structure": {"cell": {"a": 5.722, "b": 5.878, "c": 10.138, "alpha": 74.19, "beta": 88.72, "gamma": 61.06}, "sites": [["Ba", "2i", 0.1278, 0.7388, 0.3772], ["Ba", "2i", 0.2929, 0.4345, 0.8517], ["Cu", "2i", 0.3962, 0.1837, 0.2152], ["Te", "1a", 0, 0, 0], ["Te", "1f", 0.5, 0, 0.5], ["O", "2i", 0.1547, 0.6386, 0.1251], ["O", "2i", 0.1622, 0.0957, 0.1268], ["O", "2i", 0.1665, 0.1998, 0.3757], ["O", "2i", 0.328, 0.8826, 0.9105], ["O", "2i", 0.3709, 0.2756, 0.5931], ["O", "2i", 0.3798, 0.7963, 0.6418]], "relaxed_in": "r²SCAN", "starting_structure": "a calculated one from the Open Quantum Materials Database"}, "notes_on_the_results": {"notes": ["U: Cu 7.30 eV. V: Cu–O 1.53 eV at 1.96 Å and 0.08 eV at 2.57 Å, with 0.73 to 1.18 eV at lengths between.", "Raising the d levels of one Cu atom drives electrons out of its shell at 0.0666 per eV with the potential held, and at 0.0458 once the other electrons have responded. U is roughly the difference of those two rates' reciprocals.", "Occupations of the natural d orbitals, out of 1: Cu, 9.20 electrons, majority 1.00 × 5 and minority 0.99 × 4, 0.25.", "Band gap: U and V give 3.19 eV, the same U alone gives 3.14 eV, and plain r²SCAN gives 1.19 eV.", "Moments within atomic spheres, with U and V, with the same U alone and with neither, in turn: Cu 0.75, 0.80 and 0.64 μB.", "Within 0.3 eV of the k-mesh's band edges, the valence band is 95% O p and 3% Cu d, and the conduction band 49% Cu d, 27% O p and 23% other orbitals. Here d is counted on the 2+ ions' orbitals, and the other orbitals are all the rest, such as s bands and the other cations' empty shells. So large a U sinks the filled d levels too far: the top came out mostly O p even in oxides whose real top is a 3d shell's, such as LiCoO₂, so this can't show whether the real top is d or p."]}, "run_times": {"this_calculation": ["r²SCAN+U+V self-consistent Hubbard parameters by finite-difference linear response in the cell and a supercell, with ground states and bands (320 atoms, 1 k-point, spin-polarised): 3.2 h on 60 vCPUs (AMD EPYC)."]}}